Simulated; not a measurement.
{"formula": "Mg2CoNiAs2", "space_group": "Ibam", "property": "magnetic ground state among collinear orders", "method": {"name": "r²SCAN", "program": "dft", "known_error": "On metals of V to Ni other than oxides and halides in our tests, it told rightly whether a magnet has a net moment or is an antiferromagnet in 82 of 96, made strong magnets' net moments 14% too large on average, and gave moments to 13 of 22 that have no magnetic order. Its competing phases and elements may have used any of our builds. Put on one zero, their energies agreed within 0.13 meV per atom in nine of ten, but about one magnetic run in fifty ended in another state."}, "notes": ["The moments are spins alone, and a site's is that within a sphere whose radius is about 0.4 of its atom's shortest bond.", "r²SCAN puts the magnetic metals Cr, Fe and Co too low in energy beside many of their compounds, so one that has been made can seem unstable, most of all where that element is among its competing phases.", "Plain r²SCAN's moments in the antiferromagnetic metals that we tested were about right where the measured ones are large, but 1 to 2 μB too high where those are about 2 μB or less. Plain r²SCAN also gives moments, small or large, to many metals that have no magnetic order."], "caution": "Some of these results are doubtful; see the notes after them.", "structure": {"cell": {"a": 5.545, "b": 11.993, "c": 5.566}, "sites": [["Mg", "8j", 0.2458, 0.3435, 0], ["Co", "4a", 0, 0, 0.25], ["Ni", "4b", 0.5, 0, 0.25], ["As", "8j", 0.2428, 0.1188, 0]], "relaxed_in": "r²SCAN", "starting_structure": "a calculated one from the Alexandria database"}, "values": {"magnetic_order": "antiferromagnetic", "kind_of_order_is_decided_in_this_method": true, "net_moment_μB_per_formula_unit": 0.0, "site_moments_μB": {"Co": [1.29, -1.29], "Ni": [0.37, -0.37], "As": [0.03, -0.03]}, "list_of_orders": [{"order": "the ground state's order (spins opposed in none of the Co–Co pairs at 2.79 Å, none at 5.53 Å and all at 6.59 Å)", "energy_meV_per_magnetic_atom": -15.6}, {"order": "parallel spins", "energy_meV_per_magnetic_atom": 0}, {"order": "spins opposed in half of the Co–Co pairs at 2.79 Å, none at 5.53 Å and half at 6.59 Å", "energy_meV_per_magnetic_atom": 12.3}, {"order": "spins opposed in none of the Co–Co pairs at 2.79 Å, all at 5.53 Å and half at 6.59 Å", "energy_meV_per_magnetic_atom": 31}, {"order": "spins opposed in all of the Co–Co pairs at 2.79 Å, none at 5.53 Å and all at 6.59 Å", "energy_meV_per_magnetic_atom": 45}]}, "ground_state": {"method": "r²SCAN", "program": "dft", "energy_above_hull_meV_per_atom": 65}, "notes_on_the_results": {"notes": ["By their coarse meshes of k-points, the list's energies can be several meV off.", "Spins are parallel out to 6.20 Å, and opposed in all of the Co–Co pairs at 6.61 Å and in all at 7.17 Å. The spins form alternating (010) layers, 6.0 Å apart.", "This is the lowest state found from nine collinear starts. The list's distances and energies, per Co, are from rougher runs with fewer k-points, on the structure relaxed from parallel spins. With the two compared states relaxed and with the full k-points, this state lies 19.0 meV per Co below parallel spins. The list leaves out further states, from +50 up."]}}